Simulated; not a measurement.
{"formula": "Hf2CuZn", "space_group": "Amm2", "property": "optical response and colour of a metal", "method": {"name": "r²SCAN", "program": "dft", "known_error": "In our tests on 21 metals, its reflectance near 633 nm missed the measured one by 4 percentage points in the median, but by 19 to 28 in copper, TiN and AuAl₂, and in an earlier test by 38 in VN."}, "notes": ["The spectrum is that of independent particles, without local fields or spin–orbit coupling. The free electrons' damping isn't calculated, but taken as 0.1 eV. The transitions between bands are smeared by 0.1 eV, and their lifetimes, which would smooth peaks and dips, are left out.", "A reflectance is a flat surface's at normal incidence, and the colour is that of its mirror reflection in daylight. They and ε are means over polarisations. The film is free-standing and has that mean ε, and the sunlight is AM1.5G. The sphere is far smaller than the wavelength, and a value for a range is a mean over photon energy. The dip is the lowest clear local minimum from 390 to 750 nm, and its place is only rough.", "r²SCAN puts the filled d bands of Cu too high, so any transitions from them begin too low, in a true metal by some tenths of an eV.", "The lowest plasmon is taken as the first energy at which ε₁ rises through zero with an ε₂ under 2, or under 5 if that zero is sharp. The strongest peak of energy loss can lie far higher. Over 8 eV ε₁ often grazes zero, so the plasmon can be many eV wide, and another zero could have counted. Its energy hasn't been tested against measurement."], "structure": {"cell": {"a": 4.083, "b": 3.291, "c": 10.417}, "sites": [["Hf", "2a", 0, 0, 0], ["Hf", "2b", 0.5, 0, 0.3168], ["Cu", "2a", 0, 0, 0.7296], ["Zn", "2b", 0.5, 0, 0.5894]], "relaxed_in": "r²SCAN", "starting_structure": "a calculated one from the Alexandria database"}, "values": {"unscreened_plasma_energy_of_free_electrons_eV": 4.14, "least_unscreened_plasma_energy_over_polarisations_eV": 3.12, "polarisation_of_plasmon_and_onset": "along b", "lowest_plasmon_eV": 15.42, "interband_onset_eV": null, "reflectance_percent": {"450 nm": 42, "550 nm": 47, "633 nm": 54, "650 nm": 54}, "permittivity_at_633_nm": {"ε1": -3.8, "ε2": 14}, "dip_in_reflectance": {"wavelength_nm": 400, "reflectance_percent": 33}, "interband_ε2": {"0.5 eV": 58, "0.75 eV": 48, "1 eV": 33, "1.25 eV": 22, "1.5 eV": 21, "2 eV": 13, "3 eV": 7.1, "5 eV": 8.9}, "plasmonic_quality_−ε1/ε2_at_633_nm": 0.27, "colour_CIELAB": {"L*": 76, "a*": -1, "b*": 7, "C*": 7}, "sunlight_absorbed_by_an_opaque_piece_percent": 43, "daylight_through_a_10_nm_film_percent": 34, "width_of_hyperbolic_range_eV": 0.0, "absorption_of_a_small_sphere_in_water_um2_per_um3": {"400 to 700 nm": 23, "700 to 1350 nm": 6.4}, "mean_interband_ε2_from_800_to_2500_nm": 35}, "ground_state": {"method": "r²SCAN", "program": "dft", "energy_above_hull_meV_per_atom": 59, "magnetic_order": "none"}, "notes_on_the_results": {"notes": ["The free electrons' plasma energy is 4.14 eV (4.5 along a, 4.6 along b and 3.1 along c). The plasmon is given for light polarised along b, where the crystal conducts best. That polarisation's ε₁ first rises through zero at 3.08 eV, but with an ε₂ of 8.8 that is too damped to count as a plasmon. The lowest zero that is sharp, or has little loss, is the plasmon at 15.42 eV.", "Up to 8 eV, the mean ε₂ of the transitions between bands has a local peak of 10 at 4.4 eV. For light polarised along b, the ε₂ of the transitions between bands is already over 1 at 0.3 eV, the lowest energy that is looked at, so no onset is given. A clear window, in which it stays under 1 just above the plasmon, is looked for only where the plasmon lies under 5 eV.", "At 633 nm, by axis, ε is −0.39 + 12i along a, −3.6 + 15i along b and −7.3 + 14i along c. Depending on the polarisation, it reflects 46% along a, 55% along b and 61% along c, a contrast of 14 points by the unrounded values.", "Between 0.5 and 5 eV, a small sphere of it in water absorbs with its most prominent peak at 2.80 eV, where its cross-section for each volume is 33 μm² per μm³ and ε is 0.13 + 5.8i for the polarisation that absorbs most. By 5 eV that cross-section has risen further, to 55. The sphere's plasmon needs ε₁ near −3.5 and a small ε₂.", "From 4.75 eV to 6.28 eV, ε₁ is negative for one polarisation and positive for another, and that is the widest of several such stretches. But to count as hyperbolic it has to be larger in size than ε₂ in both, and no such range is 0.05 eV wide. Within that stretch it comes nearest at 5.80 eV, where ε is −0.30 + 6.2i along a, 2.1 + 5.5i along b and −1.8 + 6.7i along c."]}, "run_times": {"this_property": ["r²SCAN single point with independent-particle optics (4 atoms, 864 k-points, 432-point k-mesh for the optics, 76 bands, k·p interpolation between the k-points): 1.8 min on 4 vCPUs (Intel Xeon)."]}}